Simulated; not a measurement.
{"formula": "Ca3Pd6Ga2", "space_group": "Im-3m", "property": "relaxed structure and formation energy", "method": {"name": "r²SCAN", "program": "dft", "known_error": "On alloys and other crystals with few anions or none in our tests, it missed measured formation enthalpies by 0.05 eV per atom and volumes by 1.5% on average. Its competing phases and elements may have used any of our builds. Put on one zero, their energies agreed within 0.13 meV per atom in nine of ten, but about one magnetic run in fifty ended in another state."}, "notes": ["A learned potential took the relaxation's first steps, and DFT finished it. No distortion of lower symmetry was looked for, except any that an order of spins or orbitals brings, so the crystal may be unstable against one.", "The hull is built from a list of measured and predicted phases of these elements, in the same method. Most of those were relaxed by a learned potential and then loosely by DFT, which in a few left the potential's cell as it was.", "In our tests the cohesive energies of 22 transition metals missed by 0.4 eV per atom on average, and a compound carries its elements' errors in proportion.", "The states at the Fermi level are averaged over about 0.1 eV.", "The formation energy is relative to fcc Ca, fcc Pd (ferromagnetic in r²SCAN, unlike the real metal; the moments lower that metal by about 10 meV per Pd atom) and α-Ga.", "Our list of phases has no other structure of this formula, so none was compared."], "values": {"formation_energy_eV_per_atom": -0.769, "energy_above_hull_meV_per_atom": 18, "cohesive_energy_eV_per_atom": 4.09, "band_gap_eV": 0.0, "states_at_fermi_level_per_eV_per_atom": 0.39, "unenhanced_sommerfeld_coefficient_mJ_per_K2_per_mol_of_atoms": 0.92, "density_g_per_cm3": 6.94, "volume_Å3_per_atom": 19.53, "magnetic_order": "none", "dimensions_of_bonding": 3, "is_polar": false, "nearest_neighbours_Å": {"Pd–Ga": 2.56, "Ca–Pd": 3.04}, "neighbours": {"Ca": "8 Pd (4 at 3.04 and 4 at 3.06 Å) and 4 Ga at 3.40 Å", "Pd": "2 Ga at 2.56 Å, 4 Pd at 2.76 Å and 4 Ca (2 at 3.04 and 2 at 3.06 Å)", "Ga": "6 Pd at 2.56 Å and 6 Ca at 3.40 Å [distorted icosahedron]"}, "shortest_distances_of_other_pairs_Å": {"Ca–Ca": 3.74}, "lowest_mixture_of_other_formulas": [{"formula": "Ca2Pd3Ga", "space_group": "R-3m", "share_of_atoms": 0.364, "formation_energy_eV_per_atom": -0.809, "structure_is_from": "Alexandria"}, {"formula": "CaPd3Ga2", "space_group": "Imma", "share_of_atoms": 0.364, "formation_energy_eV_per_atom": -0.818, "structure_is_from": "our own calculations"}, {"formula": "CaPd2", "space_group": "Fd-3m", "share_of_atoms": 0.273, "formation_energy_eV_per_atom": -0.716, "structure_is_from": "the Materials Project"}], "energy_above_that_mixture_meV_per_atom": 18}, "structure": {"cell": {"a": 9.507}, "sites": [["Ca", "12e", 0.3033, 0, 0], ["Pd", "24h", 0, 0.3217, 0.3217], ["Ga", "8c", 0.25, 0.25, 0.25]], "relaxed_in": "r²SCAN", "before_relaxation": {"source": "a calculated one from the Alexandria database", "space_group": "Im-3m", "cell": {"a": 9.581}, "sites": [["Ca", "12e", 0.3016, 0, 0], ["Pd", "24h", 0, 0.3232, 0.3232], ["Ga", "8c", 0.25, 0.25, 0.25]]}}, "notes_on_the_results": {"notes": ["The relaxed crystal is itself among the listed phases, one from Alexandria.", "No lower state came from starting with parallel or opposed spins."]}, "run_times": {"relaxation_and_ground_state": ["The learned potential PET-MAD, first guess at the structure, which DFT may not use (22 atoms): 16 s on 4 vCPUs (AMD EPYC).", "r²SCAN single point, 4 runs (22 atoms): from 18 s (5×5×5 k-mesh, light settings) to 56 s (6×6×6 k-mesh) on 4 vCPUs (Intel Xeon), summing to 2.4 min.", "r²SCAN single point, 9 runs (spin-polarised, light settings): from 13 s to 71 s (both of those: 22 atoms, 5×5×5 k-mesh) on 16 vCPUs (Intel Xeon), summing to 5.5 min.", "r²SCAN relaxation (22 atoms, 5×5×5 k-mesh, 4 steps): 15 s on 16 vCPUs (Intel Xeon).", "r²SCAN single point with band energies (22 atoms, 5×5×5 k-mesh, bands at 29 k-points): 17 s on 16 vCPUs (Intel Xeon).", "Together these used 1.8 vCPU-hours."]}}